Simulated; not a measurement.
{"subject": "Diffusion of one Nb adatom on Ru(10-10)", "series": ["Adatoms on Ru(10-10), in which the adatom changes", "Nb adatoms on metals' hcp (10-10) faces, in which the substrate's metal changes"], "substrate": "The cell has Ru₆₄ and one adatom, in 10.76 × 8.49 Å at 90°, and is 23.3 Å high. It was cut from the hcp crystal (a = 2.691 Å in PBEsol, and r²SCAN+rVV10's c/a of 1.577), with close-packed rows along x, and its lowest 24 atoms are held. The clean slab was relaxed in each semilocal method, also from one random shake, which found nothing lower by over 0.02 eV. No other reconstruction was tried, whatever the real face does.", "method": {"PBEsol": "Plane-wave PAW in the DFT code, with a cutoff of 420 eV (the middle of a smooth one), 3 × 4 k-points shifted off Γ, Gaussian smearing of 0.15 eV extrapolated to zero, and a dipole correction. Sites and saddles were run without spin, unless a test of each found a lower magnetic state. Each site and saddle is converged to 0.03 eV/Å on DFT's own forces, and each saddle's DFT curvature along its path is negative or nearly zero, unless a doubt says otherwise. Forces had an SCF tolerance of 1e-6 eV an atom, which is looser than the default. Each energy had the default, and the program's search for lower electronic states. In a magnetic slab that search keeps the order of the slab's moments.", "r²SCAN+rVV10": "Converged in the same way at its own lattice constant (+0.2%), with a cutoff of 450 eV. Its points began at PBEsol's, and it had no search of its own for other sites or paths.", "RPBE": "Converged in the same way at its own lattice constant (+1.6%), with a cutoff of 420 eV. Its points began at PBEsol's, and it had no search of its own for other sites or paths.", "search": "The learned potential PET-MAD-S v1.6.0 and then PET-OMAD-S v1.0.0, corrected to this case's 31 PBEsol points, proposed the structures. From 10 unlike places it found 3 sites and traced 3 paths between sites, and 5 exchanges with one surface atom, of which DFT followed the lowest if it came within about 0.6 eV of the hops. Every energy here is DFT's, but which sites a saddle joins, and the stability of each point in other directions, rest on that corrected potential. An exchange that DFT didn't follow can still end far below the adatom's lowest site.", "left_out": "The energies have no zero-point or thermal part, and no spin–orbit coupling. The cell is neutral, and the surface has no defects but those named."}, "known_errors": ["Against 87 measured barriers on flat faces, mostly of metals, r²SCAN+rVV10's median error is 26% (0.08 eV), more often too high than too low, which misses our mark of 20%. Between cases that share an adatom or a substrate and differ by over 0.1 eV, it has the right order in 169 of 186 pairs, with a mean error of 47% of the mean difference. The measurements have errors too, and those of different laboratories sometimes differ severalfold. On the 67 that all three have, the median errors are 25% in r²SCAN+rVV10, 26% in PBEsol and 19% in RPBE.", "Against 26 measured adsorption energies of metal atoms, nearly all on metals, r²SCAN+rVV10's median error is 26% (0.53 eV; always guessing the measured median gives 15%), and it binds too strongly in 21. That misses our mark of 10%.", "A harder search from other starts, begun on another potential, was made for 24 random cases of this sort. It changed none of 31 barriers by over 0.03 eV, and 2 more had a value in only one of the searches. Rearranged structures are only met by chance, and it met one over 0.1 eV below the usual search's lowest in 1 of those cases. In one its lowest site was 1.6 eV (20%) higher.", "In 15 random cases on flat metals, two more layers with a finer k-mesh and more vacuum changed barriers by a mean of 0.01 eV (2% of their mean size) and at most 0.03 eV, and adsorption energies by a mean of 0.04 eV (1% or less of their mean size) and at most 0.14 eV. In 1 case the larger cell gave no barrier. In one more the two cells' lowest sites were unlike structures, 2.8 eV apart.", "In 11 random cases on flat metals, a wider cell changed barriers by a mean of 0.01 eV (3% of their mean size) and at most 0.07 eV, and adsorption energies by a mean of 0.04 eV (1% of their mean size) and at most 0.11 eV. In one more the two cells' lowest sites were unlike structures, 1.1 eV apart."], "meanings": "An adsorption energy is from the clean slab and the free atom, and is negative where the atom binds. A barrier for hopping is the highest saddle on the lowest route that was found from the adatom's lowest site to a copy of it, less that site's energy. A structure counts as rearranged, and not as a site, if an atom of the slab has left its place, or if the adatom lies over 2 Å below where it would touch the slab from above (by covalent radii).", "doubts": ["Some of these results are doubtful; see the notes after them."], "energies_eV": {"barrier for hopping, in the easiest direction": {"PBEsol": 0.247, "r²SCAN+rVV10": 0.286, "RPBE": 0.255}, "barrier for hopping, in any other direction": {"PBEsol": 1.239, "r²SCAN+rVV10": 1.292, "RPBE": 1.067}, "adsorption energy": {"PBEsol": -7.951, "r²SCAN+rVV10": -7.089, "RPBE": -6.603}}, "agreement_between_methods": ["The barrier for hopping spans 0.039 eV among these 3 methods, or 15% of their mean size.", "The adsorption energy spans 1.348 eV among these 3 methods, or 19% of their mean size.", "They agree on the sign of each energy that more than one of them gives."], "rates_per_second": {"about": "At 25, 100, 250 and 400 °C, for crossing one copy of that saddle from the site that its barrier counts from, by transition-state theory with no tunnelling or recrossing. Every method takes PBEsol's prefactors, which treat the adatom alone, on a held slab, as a quantum harmonic oscillator. The prefactors haven't been checked against measurements, and an error of 0.1 eV in a barrier changes a rate 49-fold at 25 °C and 5.6-fold at 400 °C.", "hopping, in the easiest direction": {"prefactor": "5.1e12, 5.1e12, 5.0e12, 5.0e12 (from vibrations of 2.3, 3.2 and 7.0 THz at the site, and 1.4 and 7.4 THz across the saddle)", "PBEsol": "3.4e8, 2.3e9, 2.1e10, 7.1e10", "r²SCAN+rVV10": "7.4e7, 6.9e8, 8.9e9, 3.6e10", "RPBE": "2.5e8, 1.8e9, 1.8e10, 6.2e10", "fastest_over_slowest": "4.6, 3.4, 2.4, 2"}, "hopping, in any other direction": {"prefactor": "1.5e12, 1.5e12, 1.5e12, 1.6e12 (from vibrations of 2.3, 3.2 and 7.0 THz at the site, and 4.4 and 7.5 THz across the saddle)", "PBEsol": "1.8e-9, 2.8e-5, 1.8e0, 8.2e2", "r²SCAN+rVV10": "2.2e-10, 5.5e-6, 5.5e-1, 3.3e2", "RPBE": "1.4e-6, 6.0e-3, 8.2e1, 1.6e4", "fastest_over_slowest": "6.4e3, 1.1e3, 1.5e2, 48"}}, "routes_in_PBEsol": {"barrier for hopping, in the easiest direction": "The route runs along the close-packed rows. On the corrected potential the route has 2 moves, of 1.3 and 1.4 Å, and advances by (2.7, 0.0) Å.", "barrier for hopping, in any other direction": "The route runs across the close-packed rows. On the corrected potential the route has 4 moves, of 1.3, 2.1, 2.2 and 1.3 Å, and advances by (0.0, 4.2) Å."}, "sites_and_saddles_in_PBEsol": {"lowest site": {"place": "a long bridge, in the trough", "nearest_neighbours_A": "2 Ru at 2.47, 1 Ru at 2.53, 1 Ru at 2.54", "height_over_the_clean_slab's_outermost_atom_A": 1.4, "most_displaced_atom_of_the_slab": "Ru, by 0.05 Å", "adatom's_Bader_charge_e": 0.85, "adatom's_Hirshfeld_moment_muB": 0.0, "change_in_the_work_function_eV": -0.63, "atoms_around_the_adatom_A": "Nb 0.00 0.00 0.00; Ru 1.39 0.00 -2.04; Ru -1.40 0.00 -2.04; Ru 0.00 2.13 -1.37; Ru 0.00 -2.13 -1.37; Ru 2.69 2.15 -1.36; Ru 2.69 -2.15 -1.36; Ru -2.69 2.15 -1.36; Ru -2.69 -2.15 -1.36"}, "saddle of the hop in the easiest direction": {"energy_over_the_lowest_site_eV": 0.247, "place": "0.4 Å from a hollow of the trough", "nearest_neighbours_A": "1 Ru at 2.28, 1 Ru at 2.65, 1 Ru at 2.66", "height_over_the_clean_slab's_outermost_atom_A": 1.42, "most_displaced_atom_of_the_slab": "Ru, by 0.16 Å", "adatom's_Bader_charge_e": 0.85, "adatom's_Hirshfeld_moment_muB": 0.0, "change_in_the_work_function_eV": -0.59, "adatom's_rough_share_of_the_motion_along_the_path": 0.94, "atoms_around_the_adatom_A": "Nb 0.00 0.00 0.00; Ru -0.41 -0.01 -2.24; Ru 0.94 2.07 -1.37; Ru 0.94 -2.08 -1.37; Ru -1.70 2.10 -1.37; Ru -1.70 -2.11 -1.37; Ru 2.33 -0.01 -2.05; Ru -3.08 -0.01 -2.06"}, "saddle of the hop in another direction": {"energy_over_the_lowest_site_eV": 1.239, "place": "a short bridge, on a row", "nearest_neighbours_A": "2 Ru at 2.24", "height_over_the_clean_slab's_outermost_atom_A": 1.74, "most_displaced_atom_of_the_slab": "Ru, by 0.13 Å", "adatom's_Bader_charge_e": 0.74, "adatom's_Hirshfeld_moment_muB": 0.0, "change_in_the_work_function_eV": -0.84, "adatom's_rough_share_of_the_motion_along_the_path": 0.97, "atoms_around_the_adatom_A": "Nb 0.00 0.00 0.00; Ru -1.46 0.00 -1.69; Ru 1.46 0.00 -1.69; Ru 0.00 2.11 -2.36; Ru 0.00 -2.12 -2.36; Ru 0.00 0.00 -3.95"}, "other site 1": {"energy_over_the_lowest_site_eV": 0.227, "place": "a hollow of the trough", "nearest_neighbours_A": "1 Ru at 2.26", "height_over_the_clean_slab's_outermost_atom_A": 1.42, "most_displaced_atom_of_the_slab": "Ru, by 0.19 Å", "adatom's_Bader_charge_e": 0.85, "adatom's_Hirshfeld_moment_muB": 0.0, "change_in_the_work_function_eV": -0.57, "atoms_around_the_adatom_A": "Nb 0.00 0.00 0.00; Ru 0.00 0.03 -2.26; Ru 1.32 -2.05 -1.36; Ru -1.32 -2.05 -1.36; Ru 1.31 2.10 -1.36; Ru -1.31 2.10 -1.36; Ru 2.71 0.03 -2.05; Ru -2.71 0.03 -2.05"}}, "clean_surface": {"work_function_eV": {"PBEsol": 4.86, "r²SCAN+rVV10": 4.87, "RPBE": 4.57}, "top_layer's_d_band_centre_from_the_Fermi_level_eV": {"PBEsol": {"Ru": -1.56}}, "largest_Hirshfeld_moment_of_an_atom_muB": {"PBEsol": 0.0, "r²SCAN+rVV10": 0.99, "RPBE": 0.15}}, "free_atom": {"moment_muB": {"PBEsol": 5.0, "r²SCAN+rVV10": 5.0, "RPBE": 5.0}, "has_fractional_occupations_in": ["PBEsol"]}, "notes_on_the_results": {"doubts": ["The search in PBEsol ended with a site or path that DFT hadn't converged and that might change a barrier.", "For the lowest site and clean slab, the program warned in RPBE that it couldn't confirm the electronic state as the lowest.", "The clean slab is magnetic in r²SCAN+rVV10 (up to 0.99 μB on an atom) and RPBE (up to 0.15 μB on an atom), but not in PBEsol. That magnetism may be an error of the functional, which its values then carry."]}, "run_times": ["r²SCAN+rVV10 relaxation of a bulk metal in the DFT code (2 atoms): 12 s on 8 vCPUs (AMD EPYC).", "r²SCAN+rVV10 relaxation of a clean slab (64 atoms): 2,455 s on 16 vCPUs (AMD EPYC).", "PBEsol relaxation of a bulk metal in the DFT code (2 atoms): 8 s on 8 vCPUs (AMD EPYC).", "PBEsol relaxation of a clean slab, 2 runs (64 atoms): 76 to 280 s each on 16 vCPUs (AMD EPYC).", "search for sites and paths on the learned potential PET-MAD-S v1.6.0 (65 atoms): 388 s on 8 vCPUs (AMD EPYC).", "PBEsol single points that steer the search in the DFT code, 5 runs (65 atoms): 11 to 22 s each on one H100.", "search for sites and paths on the learned potential PET-OMAD-S v1.0.0, corrected to the DFT points so far, 4 runs (65 atoms): 272 to 434 s each on 8 vCPUs (AMD EPYC).", "PBEsol points that settle a minimum, and its search for lower states, in the DFT code, 4 runs (65 atoms): 36 to 43 s each on one H100.", "PBEsol points that settle a saddle, and its search for lower states, in the DFT code, 2 runs (65 atoms): 34 to 62 s each on one H100.", "PBEsol single point of a clean slab, with the search for lower states, in the DFT code (64 atoms): 304 s on 16 vCPUs (AMD EPYC).", "PBEsol states of a free atom in the DFT code (1 atoms): 28 s on 8 vCPUs (AMD EPYC).", "PBEsol single points for the adatom's vibrations in the DFT code, 3 runs (65 atoms): 18 to 34 s each on one H100.", "r²SCAN+rVV10 single point of a clean slab, with the search for lower states, in the DFT code (64 atoms): 448 s on 16 vCPUs (AMD EPYC).", "r²SCAN+rVV10 states of a free atom in the DFT code (1 atoms): 89 s on 8 vCPUs (AMD EPYC).", "r²SCAN+rVV10 points that settle a minimum, and its search for lower states, in the DFT code, 2 runs (65 atoms): 45 to 59 s each on one H100.", "r²SCAN+rVV10 points that settle a saddle, and its search for lower states, in the DFT code, 2 runs (65 atoms): 48 to 146 s each on one H100.", "RPBE relaxation of a bulk metal in the DFT code (2 atoms): 8 s on 8 vCPUs (AMD EPYC).", "RPBE relaxation of a clean slab, 2 runs (64 atoms): 275 to 700 s each on 16 vCPUs (AMD EPYC).", "RPBE single point of a clean slab, with the search for lower states, in the DFT code (64 atoms): 971 s on 16 vCPUs (AMD EPYC).", "RPBE states of a free atom in the DFT code (1 atoms): 17 s on 8 vCPUs (AMD EPYC).", "RPBE points that settle a minimum, and its search for lower states, in the DFT code, 2 runs (65 atoms): 63 to 95 s each on one H100.", "RPBE points that settle a saddle, and its search for lower states, in the DFT code, 2 runs (65 atoms): 52 to 135 s each on one H100."]}